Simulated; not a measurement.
{"formula": "HfMn2B2", "space_group": "I4/mmm", "property": "relaxed structure and formation energy", "method": {"name": "r²SCAN", "program": "dft", "known_error": "On magnetic metals in our tests, it missed measured formation enthalpies by 0.08 eV per atom and volumes by 2% on average. Its competing phases and elements may have used any of our builds. Put on one zero, their energies agreed within 0.13 meV per atom in nine of ten, but about one magnetic run in fifty ended in another state."}, "notes": ["A learned potential took the relaxation's first steps, and DFT finished it. No distortion of lower symmetry was looked for, except any that an order of spins or orbitals brings, so the crystal may be unstable against one.", "The values with spin–orbit coupling rest on a further run, with no atom moved and the spins started along c. All the others leave it out.", "The hull is built from a list of measured and predicted phases of these elements, in the same method. Most of those were relaxed by a learned potential and then loosely by DFT, which in a few left the potential's cell as it was.", "In our tests the cohesive energies of 22 transition metals missed by 0.4 eV per atom on average, and a compound carries its elements' errors in proportion.", "The states at the Fermi level are averaged over about 0.1 eV.", "Our list of phases has no other structure of this formula, so none was compared.", "r²SCAN can give a metal moments that are too large, or that the real one lacks, and can choose the wrong order."], "structure": {"cell": {"a": 3.452, "c": 9.153}, "sites": [["Hf", "2a", 0, 0, 0], ["Mn", "4d", 0, 0.5, 0.25], ["B", "4e", 0, 0, 0.4013]], "relaxed_in": "r²SCAN", "before_relaxation": {"source": "a calculated one from the Open Quantum Materials Database", "space_group": "I4/mmm", "cell": {"a": 3.388, "c": 9.201}, "sites": [["Hf", "2a", 0, 0, 0], ["Mn", "4d", 0, 0.5, 0.25], ["B", "4e", 0, 0, 0.4001]]}}, "values": {"formation_energy_eV_per_atom": -0.539, "energy_above_hull_meV_per_atom": 103, "cohesive_energy_eV_per_atom": 5.58, "band_gap_eV": 0.0, "states_at_fermi_level_per_eV_per_atom": 0.5, "unenhanced_sommerfeld_coefficient_mJ_per_K2_per_mol_of_atoms": 1.18, "density_g_per_cm3": 9.44, "volume_Å3_per_atom": 10.91, "magnetic_order": "antiferromagnetic", "kind_of_order_is_decided_in_this_method": true, "net_moment_μB_per_formula_unit": 0.0, "formation_energy_with_spin_orbit_eV_per_atom": -0.54, "band_gap_with_spin_orbit_eV": 0.0, "states_at_fermi_level_with_spin_orbit_per_eV_per_atom": 0.5, "dimensions_of_bonding": 3, "is_polar": false, "nearest_neighbours_Å": {"B–B": 1.81, "Mn–B": 2.21, "Hf–B": 2.6}, "neighbours": {"Hf": "8 B at 2.60 Å, 8 Mn at 2.87 Å and 4 Hf at 3.45 Å", "Mn": "4 B at 2.21 Å, 4 Mn at 2.44 Å and 4 Hf at 2.87 Å [MnB₄ tetrahedron, angles 103 to 113°]", "B": "1 B at 1.81 Å, 4 Mn at 2.21 Å and 4 Hf at 2.60 Å"}, "lowest_mixture_of_other_formulas": [{"formula": "HfB2", "space_group": "P6/mmm", "share_of_atoms": 0.6, "formation_energy_eV_per_atom": -1.07, "structure_is_from": "the Materials Project"}, {"formula": "Mn", "share_of_atoms": 0.4}], "energy_above_that_mixture_meV_per_atom": 103}, "notes_on_the_results": {"notes": ["The formation energy is relative to hcp Hf, antiferromagnetic δ-Mn (lower in r²SCAN than its usual form) and α-rhombohedral B."]}, "run_times": {"relaxation_and_ground_state": ["The learned potential PET-OMat, first guess at the structure, which DFT may not use (5 atoms): 9 s on 4 vCPUs (AMD EPYC).", "r²SCAN single point, 15 runs: from 6 s (5 atoms, 200 k-points, spin-polarised) to 18 s (10 atoms, 288 k-points, spin-polarised, light settings) on 4 vCPUs (AMD EPYC), summing to 2.9 min.", "r²SCAN single point, 3 runs (spin-polarised, light settings): from 7 s (10 atoms, 288 k-points) to 16 s (20 atoms, 144 k-points) on 16 vCPUs (AMD EPYC), summing to 31 s.", "r²SCAN relaxation, 2 runs (5 atoms, 800 k-points, spin-polarised): 20 s (7 steps) and 23 s (6 steps) on 4 vCPUs (AMD EPYC).", "r²SCAN relaxation, 2 runs (spin-polarised): 9 s (5 atoms, 1,600 k-points, 4 steps) and 18 s (10 atoms, 360 k-points, 8 steps) on 16 vCPUs (AMD EPYC).", "r²SCAN single point with band energies (5 atoms, 1,600 k-points, bands at 348 k-points, spin-polarised): 14 s on 16 vCPUs (AMD EPYC).", "r²SCAN single point with density of states (5 atoms, 432 k-points, 3,456-point k-mesh for the density of states, spin-polarised): 23 s on 4 vCPUs (AMD EPYC).", "r²SCAN+SOC single point with density of states (5 atoms, 432 k-points, 3,456-point k-mesh for the density of states): 24 s on 16 vCPUs (AMD EPYC).", "Together these used 42 vCPU-minutes."]}}